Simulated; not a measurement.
{"formula": "MnGaTeO6", "space_group": "C2/c", "property": "lattice thermal conductivity", "of": {"temperature_K": 300}, "method": {"name": "the phonons' Boltzmann equation with three-phonon, four-phonon and isotope scattering but none by spins, and wave-like tunnelling between branches, on forces from r²SCAN+U", "program": "The DFT code, phono3py 4.13 and FourPhonon 1.3, with our own scripts for the force constants", "known_error": "In our test of r²SCAN near 300 K on 44 crystals that are bonded in three dimensions, it lay typically 13% above single crystals' measured values and 50% above polycrystals', and one in ten was off by a factor of 2. None of those was a metal or a magnet, or held hydrogen."}, "notes": ["The crystal is taken as perfectly ordered, and any mixing of its elements on one kind of site, as in a solid solution, would usually lower the conductivity, and greatly if their masses differ widely.", "The conductivity is a mean over directions, for the perfect lattice as it is at 0 K, whether or not that survives to this temperature.", "The force constants were fitted to the forces in 78 randomly displaced supercells, with Born charges found by perturbation theory with PBEsol+U, on the crystal as relaxed in that, with a U of 3.9 eV on Mn.", "The forces are those of the ferromagnetic state that was calculated, at 0 K. Heat that the spins carry is left out, and so is their scattering of phonons. That scattering would lower the lattice's part, above all where the spins are disordered. In our test at 300 K, MnF₂, MnO and MnTe, and NiO and Fe₂O₃ with a U, came out at 0.7 to 1.4 times their measured conductivities, but Cr₂O₃ at 3.4 times.", "The strongest bonds set the cubic forces' share, which says little of a loosely held atom.", "The carriers' medians are weighted by the heat that each mode carries, and that of the free path needn't be the product of the other two. These medians follow whichever modes still carry the heat, so more scattering can raise them.", "Branches are counted from the lowest at each wavevector.", "The phonons' mesh has 350 wavevectors, and a listed mode's share of the heat is that of all its equivalent wavevectors together. The modes nearest Γ also stand for the longer waves that the mesh misses, so their shares, and those of the lowest frequencies, depend on the mesh.", "Tunnelling between branches is in the conductivity, and is left out of the shares of the heat and of the medians.", "An element's sites are numbered in the order in which the structure lists them.", "The heat capacity and the diffusivity too are the vibrations' alone.", "Wavevectors q are in the reciprocal axes of the conventional cell.", "The values leave out spin–orbit coupling.", "The remaining notes are on the crystal's structure and ground state.", "In our tests on oxides, the gap in r²SCAN with a U missed measured ones by 0.5 eV on average, and was about as often too wide as too narrow.", "r²SCAN+U can choose the wrong magnetic order, or give one to a crystal that really has none.", "With a U, an order of the d orbitals can distort a crystal far more than it really does."], "structure": {"cell": {"a": 4.942, "b": 8.828, "c": 8.805, "beta": 90.86}, "sites": [["Mn", "4a", 0, 0, 0], ["Ga", "4e", 0, 0.3203, 0.25], ["Te", "4e", 0, 0.6523, 0.25], ["O", "8f", 0.1614, 0.4914, 0.3694], ["O", "8f", 0.1762, 0.1542, 0.374], ["O", "8f", 0.1764, 0.1934, 0.8647]], "relaxed_in": "r²SCAN+U (U = 1.7 eV on Mn)", "starting_structure": "a calculated one from the Alexandria database"}, "values": {"conductivity_W_per_m_K": 8.2, "conductivity_by_axis_W_per_m_K": {"a": 10, "b": 7.9, "c": 6.3}, "isotopically_pure_conductivity_W_per_m_K": 8.3, "conductivity_in_100_nm_grains_W_per_m_K": 5.6, "conductivity_by_axis_within_one_100_nm_grain_W_per_m_K": {"a": 7.0, "b": 5.4, "c": 4.3}, "frequency_below_which_heat_is_carried_in_100_nm_grains_cm-1": {"50%": 94, "90%": 267}, "percent_of_heat_by_the_lowest_three_branches_in_100_nm_grains": 59, "lattice_thermal_diffusivity_mm2_per_s": 2.9, "isochoric_heat_capacity_MJ_per_m3_K": 2.83, "heat_carriers": {"median_free_path_nm": 36, "median_speed_km_per_s": 3.4, "median_lifetime_ps": 10, "percent_of_heat_capacity_that_carries_half_the_heat": 1.1}, "frequency_below_which_heat_is_carried_cm-1": {"50%": 80, "90%": 227}, "percent_of_heat_by_frequency_cm-1": {"0 to 50": 28, "50 to 100": 39, "100 to 150": 16, "150 to 200": 6, "200 to 250": 3, "250 to 300": 3, "over 300": 5}, "percent_of_heat_by_branch": {"1": 24, "2": 26, "3": 20, "4": 6, "5": 3, "6": 1, "7 to 54": 20}, "modes_that_carry_the_most_heat": [{"branch": 3, "at": "q = (1/7, 0, 0)", "equivalent_wavevectors": 2, "frequency_cm-1": 70, "speed_km_per_s": 7.0, "lifetime_ps": 21, "percent_of_heat": 3.5}, {"branch": 3, "at": "q = (0, 0, 1/5)", "equivalent_wavevectors": 2, "frequency_cm-1": 43, "speed_km_per_s": 5.5, "lifetime_ps": 36, "percent_of_heat": 2.7}, {"branch": 3, "at": "q = (1/7, 1/5, 0)", "equivalent_wavevectors": 4, "frequency_cm-1": 87, "speed_km_per_s": 6.7, "lifetime_ps": 11, "percent_of_heat": 2.7}, {"branch": 3, "at": "q = (0, 1/5, 0)", "equivalent_wavevectors": 2, "frequency_cm-1": 50, "speed_km_per_s": 6.5, "lifetime_ps": 23, "percent_of_heat": 2.5}, {"branch": 1, "at": "q = (0, 1/5, 1/5)", "equivalent_wavevectors": 4, "frequency_cm-1": 38, "speed_km_per_s": 3.5, "lifetime_ps": 41, "percent_of_heat": 2.3}, {"branch": 2, "at": "q = (0, 1/5, 1/5)", "equivalent_wavevectors": 4, "frequency_cm-1": 39, "speed_km_per_s": 3.6, "lifetime_ps": 37, "percent_of_heat": 2.2}, {"branch": 2, "at": "q = (1/7, 0, 0)", "equivalent_wavevectors": 2, "frequency_cm-1": 38, "speed_km_per_s": 3.9, "lifetime_ps": 40, "percent_of_heat": 2.1}, {"branch": 1, "at": "q = (1/7, 0, 1/5)", "equivalent_wavevectors": 2, "frequency_cm-1": 45, "speed_km_per_s": 3.8, "lifetime_ps": 55, "percent_of_heat": 2.0}], "heat_capacity_weighted_anharmonic_linewidth_percent_of_frequency": 1.4, "cubic_forces_at_classical_thermal_displacements_percent_of_harmonic": 13, "four_phonon_percent_of_heat_carrying_phonons_scattering": 4, "tunnelling_percent_of_conductivity": 5}, "ground_state": {"method": "r²SCAN+U", "program": "dft", "energy_above_hull_meV_per_atom": 80, "magnetic_order": "ferromagnetic"}, "notes_on_the_results": {"notes": ["The conductivity would be 4% higher without four-phonon scattering, and unchanged in the relaxation-time approximation.", "Our own correction for the longest sound waves, which phono3py's mesh samples poorly, gives 15% of the conductivity.", "The grains' walls are taken to scatter every phonon. The conductivity in grains includes 0.38 W/(m K) of tunnelling, which was calculated again with the walls' scattering added to the modes' widths. The values by axis within one grain include tunnelling.", "Tunnelling isn't calculated again for the mean values without four-phonon scattering and with one isotope of each element, but is held at 0.37 W/(m K).", "By the fitted force constants, the lowest optical mode at Γ is 90 cm⁻¹, moving the atoms mostly along a, with 39% of its kinetic energy on Te, 32% on O (11% on O1 and 11% on O3) and 29% on Ga; and the lowest mode of the waves that double the cell, at q = (0, 0, 1/2), is 58 cm⁻¹, with 38% of its kinetic energy on Te, 28% on O, 24% on Ga and 10% on Mn. A mode can be low because its atoms are heavy, so these shares needn't show which atom is held most loosely.", "A separate calculation of its harmonic spectrum, by frozen waves, found no imaginary mode at its own wavevectors.", "The remaining notes are on the crystal's structure and ground state.", "The crystal's relaxation began in space group P-31c with 18 atoms in the primitive cell, and didn't keep that symmetry.", "The gap depends on the magnetic order: on the k-points of the final runs in r²SCAN+U, an order with opposed spins at +1.3 meV per Mn has a gap about 0.4 eV wider than the given order's."]}, "run_times": {"this_property": ["Drawing of randomly displaced supercells: 2 s on 4 vCPUs (AMD EPYC).", "r²SCAN+U single point, 82 runs (spin-polarised): from 12 s (54 atoms, 2×2×2 k-mesh) to 98 s (90 atoms, 18 k-points) on 16 vCPUs (AMD EPYC), summing to 52 min.", "PBEsol+U single point, 4 runs (18 atoms, spin-polarised): from 10 s (30 k-points, light settings) to 15 s (48 k-points) on 4 vCPUs (AMD EPYC), summing to 49 s.", "PBEsol+U single point, 2 runs (18 atoms, spin-polarised): 14 s (245 k-points) and 15 s (240 k-points) on 16 vCPUs (AMD EPYC).", "PBEsol+U search for the lowest filling of the orbitals, 2 runs (18 atoms, 18 k-points, spin-polarised, light settings): 10 to 11 s each on 4 vCPUs (AMD EPYC).", "PBEsol+U relaxation (18 atoms, 96 k-points, spin-polarised, 7 steps): 17 s on 16 vCPUs (AMD EPYC).", "PBEsol+U single point with band energies, 3 runs (18 atoms, 245 k-points, spin-polarised): from 13 s to 29 s (both of those: bands at 15 k-points) on 16 vCPUs (AMD EPYC), summing to 67 s.", "PBEsol+U DFPT permittivity and Born charges with their ground state (18 atoms, 245 k-points, further k-points of its own for the field's response, spin-polarised): 1.9 min on 16 vCPUs (AMD EPYC).", "phono3py and FourPhonon, phonon Boltzmann transport with three-phonon scattering and randomly sampled four-phonon processes, after a fit of force constants to given forces (18 atoms, 350 three-phonon q-points): 4.2 min on 16 vCPUs (AMD EPYC).", "Together these used 16 vCPU-hours."]}}